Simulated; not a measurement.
{"formula": "La8Co3Ir2", "space_group": "C2/m", "property": "Bader charges", "method": {"name": "r²SCAN, with Bader's analysis of the density", "program": "our DFT code", "known_error": "In our tests on over 100 crystals, our DFT code's and VASP's mean charges of an element differed by 0.01 e in the median, and by about 0.3 e at most, in perchlorates, where our DFT code's match a calculation with all the electrons."}, "notes": ["Sites are numbered by element in the order of the structure's list, and are given only where an element's atoms differ by 0.05 e or more.", "A Bader charge is not an oxidation state: in a salt it's usually smaller, and in an alloy it also counts how the atoms share the space.", "Our own script averages the atoms' charges, and gives any maximum of the density on a bond between two like atoms of a non-metal or metalloid to those atoms.", "Electrons between the atoms, as in an electride, count as an atom's unless the density has a maximum there.", "The values leave out spin–orbit coupling.", "The remaining notes are on the crystal's structure and ground state.", "r²SCAN puts the magnetic metals Cr, Fe and Co too low in energy beside many of their compounds, so one that has been made can seem unstable, most of all where that element is among its competing phases."], "structure": {"cell": {"a": 13.07, "b": 8.446, "c": 6.908, "beta": 90.9}, "sites": [["La", "4i", 0.1073, 0, 0.6776], ["La", "4i", 0.3912, 0, 0.3417], ["La", "8j", 0.1307, 0.2446, 0.167], ["Co", "2a", 0, 0, 0], ["Co", "4h", 0, 0.2665, 0.5], ["Ir", "4i", 0.2546, 0, 0.0067]], "relaxed_in": "r²SCAN", "starting_structure": "a calculated one from the Alexandria database"}, "values": {"mean_charges_e": {"La": 1.06, "Co": -1.48, "Ir": -2.01}, "charges_of_unlike_sites_e": {"La1": 1.0, "La2": 0.93, "La3": 1.14, "Co1": -1.26, "Co2": -1.58}, "mean_basin_volumes_Å3": {"La": 28.9, "Co": 26.4, "Ir": 35.5}}, "ground_state": {"method": "r²SCAN", "program": "our DFT code", "energy_above_hull_meV_per_atom": 131, "magnetic_order": "none"}, "run_times": {"this_property": ["Our DFT code, r²SCAN single point with Bader charges (13 atoms, 240 k-points): 29 s on 16 vCPUs (AMD EPYC)."]}}